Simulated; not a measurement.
{"step": "SiI3N(C(CH3)(NCH3))(CH3)* → SiI2N(C(CH3)(NCH3))(CH3)* + I*", "face": "MnP-type RhSi(011)", "about": "Part of a network of reactions for the thermal atomic layer deposition of RhSi on itself. The slab was cut from the crystal at rev-vdW-DF2's lattice (a = 5.570, b = 3.107, c = 6.393 Å), and is 7.0 Å thick, with its lowest 50% of atoms held and Si outermost. In rev-vdW-DF2 it had the lowest surface energy of 38 endings of 9 low-index faces that aren't polar, each in its smallest cell, at chemical potentials midway between those of the film's equilibria with its two neighbouring solids. In rev-vdW-DF2's tests of this slab with Cl, CO and an adatom, a finer k-mesh than the energies' moved an energy of adsorption by up to 0.02 eV (1.2%), and more held layers by 0.05 eV (3.8%), where the percentages are of those energies' mean size. The film is taken to be this form of the crystal, though it may grow in another, or be amorphous.", "method": "Plane-wave PAW DFT in our DFT code. rev-vdW-DF2 made the structures and vibrations, from starts that learned potentials proposed, and r²SCAN+rVV10, optB88-vdW and RPBE are single points on those structures. optB88-vdW is close kin to rev-vdW-DF2, so their agreement shows little, and RPBE has no dispersion, so it binds large fragments too weakly. A star marks what is adsorbed. Each fragment is alone in its cell on a clean face, where a film that grows is crowded and rough. Energies are electronic, with no zero-point energy unless they say so. The slab is Rh48Si48, with its lowest 48 atoms held, in a cell of 1.58 nm² by 27.5 Å, with a dipole correction. Its k-mesh is 2×2 shifted for structures and 2×2 shifted for energies, which are extrapolated from a Gaussian smearing of 0.2 eV. Each energy had a search for lower electronic states. rev-vdW-DF2's also tested for a magnet, and the other methods have spin only where it found one. Wavenumbers are with the slab held still, so by the reduced mass the stretch of a bond to one of its atoms is too low, by up to about half where that atom is much the lighter. Reactants and products are each at their lowest found, and apart, from runs that aren't among those timed here. For a metal complex that any cycle doses, a whole silane, H2, O2, O3 and N2O, that is only among the forms in which it lands from the gas. Free molecules and solids were relaxed in rev-vdW-DF2 too, in cells and meshes of their own, and each method has one cutoff for them and the slab. Atoms count as bonded within 1.22 times the sum of their covalent radii plus 0.1 Å, and hollows of different stacking aren't told apart.", "search": "The learned potential PET-MAD began 18 scans and 40 guesses with the bonds half made, and refined the lowest, which it also tried at 24 other places. Another learned potential climbed from 32 copies of the lowest tops. DFT tried 4 of the lowest paths, and a lower one may exist. Moves between sites and conformers are taken to be faster than the step. One calculator jumped between all these structures, which is the likely cause of any warning on its trajectory's energy.", "known_errors": ["Against 15 barriers of small molecules on Ru, Rh, Ir and NiAl, derived from measurements (three are those of functionals that match molecular beams, one of them RPBE), the mean absolute error was 0.41 eV (46% of the mean size) in rev-vdW-DF2, 0.50 (55%) in r²SCAN+rVV10, 0.35 (39%) in optB88-vdW and 0.16 (18%) in RPBE. On average rev-vdW-DF2 put the 7 from the gas 0.56 eV (77%) too low, the 5 splittings on the surface 0.29 eV (31%) too low and the 3 recombinations 0.28 eV (22%) too high. In rev-vdW-DF2, 29 differences between them of over 0.2 eV (0.87 on average) were 58% off, and 86% had the right sign. So rev-vdW-DF2 missed our pass mark (0.2 eV and 25%, with differences under 50% off and 85% right in sign). RPBE met it. Trends between faces are barely tested. No measured case had a halogen, a precursor or a large ligand, or was on Mo or a silicide.", "A random 162 steps were searched again on PET-MAD alone, about three times as hard and from another seed. In rev-vdW-DF2 its top was over 0.1 eV lower (about 14% of a typical barrier) in 24, and that much higher in 11. Only 10 of the lower ones were converged saddles that lead to the products, and those were at most 0.5 eV lower.", "As a test of the program alone, VASP made r²SCAN+rVV10 single points on the same structures for 1099 steps of smaller fragments without spin. Its barriers differed from our DFT code's by a mean 0.004 eV (0.6% of their mean size), and by at most 0.03."], "outcome": "The top is a saddle that was converged on DFT's forces, with a negative curvature along its mode. DFT relaxations from its two sides gave the structures before and after it. Those could stop at 0.05 eV/Å, so either may be a shelf and no true minimum.", "top_above_the_reactants_eV": {"rev-vdW-DF2": 0.0, "r²SCAN+rVV10": 0.06, "optB88-vdW": 0.0, "RPBE": 0.01, "range": "0.06 eV, of values near zero (0.06 eV without RPBE)"}, "top_above_the_free_molecule_eV": {"rev-vdW-DF2": -1.5, "r²SCAN+rVV10": -1.58, "optB88-vdW": -1.66, "RPBE": 0.53, "range": "2.19 eV, 166% of their mean size (0.16 eV without RPBE)", "signs": "differ, but only by RPBE's"}, "reaction_energy_eV": {"rev-vdW-DF2": -2.04, "r²SCAN+rVV10": -2.12, "optB88-vdW": -1.89, "RPBE": -1.64, "range": "0.48 eV, 25% of their mean size (0.23 eV without RPBE)", "signs": "agree"}, "rates": {"about": "By transition-state theory, at kT/h over the highest in free energy of the top and the two sides, with no tunnelling, diffusion or count of equivalent paths. Where two fragments meet, a constant is per site, and is to be multiplied by both coverages. The adsorbate's atoms vibrate harmonically on a rigid slab, with imaginary modes and those under 50 cm⁻¹ raised to that, which understates the entropy of what is loosely bound.", "°C": [200, 300, 400], "forward": {"rev-vdW-DF2_zero_point_change_to_the_top_eV": -0.01, "rev-vdW-DF2_prefactor_over_the_top_at_300_°C_per_s": "1.8e+12", "log10_rate_constant_per_s": {"rev-vdW-DF2": [12.3, 12.3, 12.3], "r²SCAN+rVV10": [11.7, 11.8, 11.9], "optB88-vdW": [12.4, 12.4, 12.4], "RPBE": [12.2, 12.2, 12.2], "range": [0.7, 0.6, 0.5], "range_without_RPBE": [0.7, 0.6, 0.5]}}, "backward": {"rev-vdW-DF2_zero_point_change_to_the_top_eV": -0.02, "rev-vdW-DF2_prefactor_over_the_top_at_300_°C_per_s": "9.4e+11", "log10_rate_constant_per_s": {"rev-vdW-DF2": [-9.6, -5.8, -3.2], "r²SCAN+rVV10": [-11.1, -7.1, -4.2], "optB88-vdW": [-7.9, -4.4, -2.0], "RPBE": [-5.4, -2.4, -0.3], "range": [5.7, 4.7, 3.9], "range_without_RPBE": [3.2, 2.7, 2.2]}}, "from_the_gas": {"about": "Of an ideal gas that is trapped at every collision, and then either leaves or takes this step, on 15 sites a nm².", "collisions_per_site_and_s_at_10_Pa": [3600.0, 3300.0, 3000.0], "log10_chance_per_collision": {"rev-vdW-DF2": [0.0, 0.0, 0.0], "r²SCAN+rVV10": [0.0, 0.0, 0.0], "optB88-vdW": [0.0, 0.0, 0.0], "RPBE": [-14.4, -13.2, -12.4], "range": [14.4, 13.2, 12.4], "range_without_RPBE": [0.0, 0.0, 0.0]}}}, "in_rev-vdW-DF2": {"apart": {"SiI3N(C(CH3)(NCH3))(CH3)*": "N to 1 Si; I to 1 Rh", "SiI2N(C(CH3)(NCH3))(CH3)*": "N to 1 Si; Si to 2 Rh; I to 1 Rh; I to 1 Si", "I*": "I to 2 Rh and 1 Si"}, "along_the_path": {"before": {"eV_against_the_top_on_the_structures_mesh": 0.0, "parting_Si16–I18_Å": 2.62, "bonded": "N to 1 Si; I to 1 Rh"}, "top": {"eV_against_the_top_on_the_structures_mesh": 0.0, "parting_Si16–I18_Å": 2.78, "bonded": "N to 1 Si; I to 2 Rh"}, "after": {"eV_against_the_top_on_the_structures_mesh": -0.24, "parting_Si16–I18_Å": 4.34, "bonded": "N to 1 Si; I to 1 Si; I to 2 Rh"}}, "at_the_top": {"bonds_to_the_slab_Å": {"N5–Si(s)": [1.9], "I18–Rh(s)": [2.77, 3.17]}, "own_bonds_Å": {"C1–N5": 1.48, "N5–C6": 1.35, "C6–C7": 1.5, "C6–N11": 1.34, "N11–C12": 1.48, "N11–Si16": 1.85, "Si16–I17": 2.51, "Si16–I18": 2.78, "Si16–I19": 2.53}, "bader_charge_e": -0.4, "bader_charges_e": {"C1": 0.29, "N5": -1.34, "C6": 1.01, "C7": 0.0, "N11": -1.41, "C12": 0.29, "Si16": 1.4, "I17": -0.4, "I18": -0.15, "I19": -0.41}, "work_function_eV": {"clean": 4.84, "with_it": 4.41}, "d_band_centre_of_the_bonded_atoms_when_clean_eV": -2.06, "largest_move_of_a_slab_atom_Å": 0.26, "wavenumbers_cm-1": "11i 16 27 34 42 47 59 77 90 97 106 140 150 168 188 203 230 271 276 285 352 366 376 393 414 491 593 643 845 937 997 1033 1047 1084 1087 1114 1159 1333 1358 1364 1391 1400 1407 1420 1426 1429 1435 1492 2886 2892 2911 2952 2983 2991 2992 3032 3039", "structure_Å": "C1 0.00 0.00 2.32; H2 -0.80 0.65 1.94; H3 -0.12 -0.15 3.41; H4 -0.11 -0.98 1.84; N5 1.35 0.51 2.03; C6 1.72 1.60 2.73; C7 0.67 2.53 3.24; H8 0.02 2.86 2.41; H9 0.04 2.02 3.99; H10 1.09 3.42 3.73; N11 3.01 1.84 3.01; C12 3.96 0.71 2.97; H13 3.40 -0.23 3.04; H14 4.64 0.80 3.83; H15 4.56 0.69 2.04; Si16 3.58 3.50 3.62; I17 6.04 3.46 3.14; I18 2.54 5.49 1.98; I19 3.27 3.30 6.12; Si(s) 1.97 0.20 0.26; Rh(s) 1.76 6.98 -0.72; Rh(s) 3.82 5.02 -0.43"}}, "notes": ["SiI3N(C(CH3)(NCH3))(CH3)* is taken as it lands from the gas, with no full bond from its Si to the slab. A form with one may be much lower, and may be the one in which it lands on another face.", "In RPBE the reactant lies above the free molecule at this structure, so that method's rates here mean little."], "run_times": ["a search for a fragment's poses with the learned potential PET-MAD (115 atoms): 1,118 s on 16 vCPUs (Intel Xeon).", "a search for a step's saddles with the learned potential PET-MAD (115 atoms): 1,034 s on 16 vCPUs (AMD EPYC).", "rev-vdW-DF2 search for a saddle and its ends in our DFT code, with the learned potential PET-MAD choosing the steps, 2 runs (115 atoms): 1,274 to 1,317 s each on 16 vCPUs (AMD EPYC).", "rev-vdW-DF2 relaxation of a slab in our DFT code (96 atoms): 34 s on 16 vCPUs (AMD EPYC).", "rev-vdW-DF2 single point on a slab in our DFT code, with a search for lower electronic states, 3 runs (96 to 115 atoms): 38 to 483 s each on 16 vCPUs (AMD EPYC).", "r²SCAN+rVV10 single point on a slab in our DFT code, with a search for lower electronic states, 2 runs (96 to 115 atoms): 191 to 220 s each on 16 vCPUs (AMD EPYC).", "optB88-vdW single point on a slab in our DFT code, with a search for lower electronic states, 2 runs (96 to 115 atoms): 39 to 107 s each on 16 vCPUs (AMD EPYC, Intel Xeon).", "RPBE single point on a slab in our DFT code, with a search for lower electronic states, 2 runs (96 to 115 atoms): 37 to 126 s each on 16 vCPUs (AMD EPYC, Intel Xeon).", "searches for saddles and their ends with a learned potential, and not DFT (115 atoms): 37 s on one shared H100.", "rev-vdW-DF2 force constants of an adsorbate by finite differences in our DFT code, 4 runs (115 atoms): 518 to 2,459 s each on 16 vCPUs (AMD EPYC, Intel Xeon)."]}